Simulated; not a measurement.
{"formula": "Bi2Sn2Se5", "space_group": "P-3m1", "property": "lattice thermal conductivity", "of": {"temperature_K": 600}, "method": {"name": "the phonons' Boltzmann equation with three-phonon, four-phonon and isotope scattering, and wave-like tunnelling between branches, on forces from r²SCAN+rVV10", "program": "The DFT code, phono3py 4.13 and FourPhonon 1.3, with our own scripts for the force constants", "known_error": "In our tests near 300 K, some in PBEsol, crystals that were too anharmonic for this method or had imaginary modes came out at 0.3 to 4 times the measured value."}, "notes": ["The crystal is taken as perfectly ordered, and any mixing of its elements on one kind of site, as in a solid solution, would usually lower the conductivity, and greatly if their masses differ widely.", "An element's sites are numbered in the order in which the structure lists them.", "Wavevectors q are in the reciprocal axes of the conventional cell.", "The vibrations are calculated without spin–orbit coupling, which can shift them with such heavy atoms.", "The remaining notes are on the crystal's structure and ground state.", "Without spin–orbit coupling, the gap in r²SCAN+rVV10 of a compound of Pb, Bi or Po can be far wider than the real one, as it is in PbTe and Bi₂Te₃.", "With spin–orbit coupling a gap in r²SCAN+rVV10 is usually too narrow, so it needn't be nearer the real one than the gap without."], "caution": "Some of these results are doubtful; see the notes after them.", "values": {"conductivity_W_per_m_K": null}, "structure": {"cell": {"a": 4.182, "c": 16.697}, "sites": [["Bi", "2c", 0, 0, 0.3261], ["Sn", "2d", "1/3", "2/3", 0.1061], ["Se", "1a", 0, 0, 0], ["Se", "2d", "1/3", "2/3", 0.4173], ["Se", "2d", "1/3", "2/3", 0.7904]], "relaxed_in": "r²SCAN+rVV10", "starting_structure": "a calculated one, made by putting other elements into a structure from the Materials Project or the Crystallography Open Database and relaxing it with the learned potential PET-OMat"}, "ground_state": {"method": "r²SCAN+rVV10", "program": "dft", "energy_above_hull_meV_per_atom": 18, "magnetic_order": "none"}, "notes_on_the_results": {"notes": ["The conductivity isn't settled, since in displacements as large as thermal motion's at 600 K the cubic forces are 30.7% of the harmonic ones, and we trust force constants of the lattice at rest only up to 30%. The fitted force constants give no imaginary phonon.", "Its phonons' widths are on average 17.4% of their frequencies, counting none as over 100%, where we trust this perturbation theory only up to 8%. Without four-phonon scattering, whose calculated rates are unsure once they are so high, the mean width would be 11.0%. Much of the heat would pass by tunnelling between modes, which this method overestimates in a crystal of weakly bound layers, chains or molecules. The solution itself came to 0.63 W/(m K), as a mean over directions. That and the figures below may be far off, and count as no values. In our tests, crystals that were too anharmonic mostly came out at 0.4 to 0.9 times their measured conductivities, but CuI at 4 times. The force constants were fitted to the forces in 100 randomly displaced supercells, with Born charges found by perturbation theory with r²SCAN.", "By direction, the solution came to 0.74 W/(m K) in the plane of a and b, and 0.40 along c. The lowest isn't settled, since much of it is tunnelling between modes, which this method overestimates across weakly bound layers or chains.", "The heat capacity is 1.47 MJ/(m³ K). In displacements as large as classical thermal motion's, the cubic forces are 31% of the harmonic ones. The strongest bonds set that figure, which says little of a loosely held atom. Over all the modes, most of which carry little heat, the phonons' widths are on average 17.4% of their frequencies, and would be 11.0% without four-phonon scattering. Four-phonon collisions make 18% of the scattering of those that carry the heat.", "Half of the heat is carried by phonons below 32 cm⁻¹, and nine tenths below 107, in a spectrum that reaches 175. Half is carried by free paths of over 3.9 nm, in modes that hold 1.6% of the heat capacity. Half is carried by phonons that are faster than 1.3 km/s, and half by those that live longer than 2.7 ps. These medians follow whichever modes still carry the heat, so more scattering can raise them.", "By frequency, in steps of 20 cm⁻¹ from zero, the shares of the heat are 33, 30, 16, 4, 5, 5 and 2%, with 5% above 140. By branch, counted from the lowest at each wavevector, the first 6 carry 28, 18, 16, 5, 6 and 3%, and the other 21 together 23%.", "These are the 8 modes with the largest shares of the heat on this mesh of 1,445 wavevectors, each with its number of equivalent wavevectors, its frequency, speed and lifetime, and their joint share: branch 3 at q = (1/17, 0, 0), ×6, 19 cm⁻¹, 3.3 km/s, 8.3 ps, 4.2%; branch 1 at q = (1/17, 0, 0), ×6, 10 cm⁻¹, 2.2 km/s, 14 ps, 3.2%; branch 2 at q = (1/17, 0, 0), ×6, 10 cm⁻¹, 1.9 km/s, 14 ps, 2.6%; branch 1 at q = (1/17, 0, 1/5), ×6, 12 cm⁻¹, 2.2 km/s, 13 ps, 2.5%; branch 3 at q = (1/17, 0, 1/5), ×6, 20 cm⁻¹, 2.7 km/s, 9.4 ps, 2.5%; branch 1 at q = (0, 1/17, 1/5), ×6, 9 cm⁻¹, 1.3 km/s, 35 ps, 2.3%; branch 2 at q = (0, 1/17, 1/5), ×6, 10 cm⁻¹, 1.5 km/s, 24 ps, 2.0%; branch 3 at q = (0, 0, 1/5), ×2, 11 cm⁻¹, 2.6 km/s, 18 ps, 1.4%. The modes nearest Γ also stand for the longer waves that the mesh misses, so their shares, and those of the lowest frequencies, depend on the mesh. The four-phonon rates are sampled at random, so the lifetime and share of a mode that is scattered mostly that way can be far off.", "It would be 13% higher without four-phonon scattering, the same with one isotope of each element, and the same by relaxation times, which treat every collision as resisting the flow. Tunnelling between modes gives 54% of it, or 0.34 W/(m K), which is left out of the shares of the heat above. Our own correction for the longest sound waves, which phono3py's mesh samples poorly, gives 4% of the conductivity. In grains of 100 nm, whose walls scatter every phonon, it is 0.60 W/(m K), or 95% as much. That includes 0.34 W/(m K) of tunnelling, which was calculated again with the walls' scattering added to the modes' widths. Of the heat in those grains, tunnelling aside, half is carried below 34 cm⁻¹ and nine tenths below 110, and the lowest three branches carry 59%. Tunnelling isn't calculated again for the mean values without four-phonon scattering and with one isotope of each element, but is held at 0.34 W/(m K).", "By the fitted force constants, the lowest optical mode at Γ is 26 cm⁻¹, moving the atoms mostly perpendicular to c, with 73% of its kinetic energy on Bi and 20% on Se (14% on Se2); and the lowest mode of the waves that double the cell, at A, is 14 cm⁻¹, moving the atoms mostly perpendicular to c, with 41% of its kinetic energy on Bi, 34% on Sn and 25% on Se. Under 40 cm⁻¹ the fit can be off by tens of cm⁻¹, and can hide a weak instability. A mode can be low because its atoms are heavy, so these shares needn't show which atom is held most loosely.", "At 600 K its phonons are strongly damped. Heat then also shifts their frequencies, which is left out, and can change the value by a third or more.", "A separate calculation of its harmonic spectrum, by frozen waves, found no imaginary mode at its own wavevectors."]}, "run_times": {"this_property": ["Drawing of randomly displaced supercells: 1 s on 4 vCPUs (AMD EPYC).", "r²SCAN+rVV10 single point, 104 runs: from 13 s (27 atoms, 32 k-points) to 54 s (45 atoms, 24 k-points) on 16 vCPUs, summing to 59 min.", "r²SCAN DFPT permittivity and Born charges with their ground state (9 atoms, 225 k-points, 2,304-point k-mesh for the density and further k-points of its own for the field's response): 83 s on 16 vCPUs (AMD EPYC).", "phono3py and FourPhonon, phonon Boltzmann transport with three-phonon scattering and randomly sampled four-phonon processes, after a fit of force constants to given forces (9 atoms, 1,445 three-phonon q-points): 8.3 min on 16 vCPUs (AMD EPYC).", "Together these used 18 vCPU-hours."]}}